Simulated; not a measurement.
{"formula": "Sc6NiGa3", "space_group": "P2_1/m", "property": "orbital make-up of the electronic states", "method": {"name": "r²SCAN, with Löwdin's projections of the states", "program": "our DFT code", "known_error": "In our tests on 61 crystals, our DFT code and VASP agreed within 0.05 eV on a centre and 1 point on a share nine times in ten, but another choice of orbitals often changes a share by 10 to 60% of itself, and typically moves a centre by 0.1 eV, or by 0.3 for an early metal's d and 0.7 for a metal's p."}, "notes": ["Our DFT code projects the states on free atoms' orbitals, made orthogonal by Löwdin's method, and our own script averages over energy, so counts and shares are approximate.", "A shell's centre is the mean energy of the middle 80% of its filled states, over all its element's atoms, and its marks are the means around their 10% and 90% points. Its count includes its share of the bonds, so a formally empty shell has one too.", "Energies are from the Fermi level, and states are counted down to −12 eV, or −17 for Sc 3d, Ga 4s and Ga 4p. A shell may have gaps between its marks, so its centre is a mean and needn't be a level. Weight in a distant band can pull a mark far out, and the centre too.", "Densities of states are of both spins, and are converged to about 5%, except beside narrow peaks and in dips. Those at the Fermi level are averaged over about 0.1 eV, so beside a steep edge they take in its tail.", "The rest of the states lies in shells that aren't named, such as most elements' outer s, or in no orbital, as between the atoms. Most metals' empty p shells aren't projected on, so their neighbours' counts and shares take in part of that weight.", "The d shell of Sc is wide enough to take in part of the neighbours' states, so its weight in the filled states and at the Fermi level can be too high."], "structure": {"cell": {"a": 8.745, "b": 4.615, "c": 10.258, "beta": 109.89}, "sites": [["Sc", "2e", 0.0355, 0.25, 0.406], ["Sc", "2e", 0.2444, 0.25, 0.0134], ["Sc", "2e", 0.3765, 0.25, 0.3448], ["Sc", "2e", 0.391, 0.25, 0.6455], ["Sc", "2e", 0.6206, 0.25, 0.1448], ["Sc", "2e", 0.8504, 0.25, 0.8131], ["Ni", "2e", 0.6029, 0.25, 0.8828], ["Ga", "2e", 0.1291, 0.25, 0.7256], ["Ga", "2e", 0.7181, 0.25, 0.5151], ["Ga", "2e", 0.9522, 0.25, 0.1101]], "relaxed_in": "r²SCAN", "starting_structure": "a calculated one from the Alexandria database"}, "values": {"filled_shells": {"Sc 3d": {"electrons_per_atom": 1.9, "centre_eV": -1.53, "lower_mark_eV": -4.2, "upper_mark_eV": -0.3}, "Ni 3d": {"electrons_per_atom": 8.8, "centre_eV": -2.12, "lower_mark_eV": -2.5, "upper_mark_eV": -1.4}, "Ga 4s": {"electrons_per_atom": 1.3, "centre_eV": -6.49, "lower_mark_eV": -8.1, "upper_mark_eV": -3.5}, "Ga 4p": {"electrons_per_atom": 2.6, "centre_eV": -2.19, "lower_mark_eV": -5.0, "upper_mark_eV": -0.7}}, "states_at_the_fermi_level_per_eV_per_atom": 0.68, "mean_states_per_eV_per_atom_in_ranges_from_the_fermi_level": {"−1.5 to 0 eV": 0.71, "−0.3 to 0 eV": 0.6, "0 to 0.3 eV": 0.87, "0 to 1.5 eV": 0.93}, "shares_at_the_fermi_level_percent": {"Sc 3d": 75, "Ga 4p": 12, "Ni 3d": 4, "Ga 4s": 1, "the rest": 8}, "states_at_the_fermi_level_per_eV_per_atom_of_its_element": {"Sc 3d": 0.86, "Ni 3d": 0.27, "Ga 4s": 0.018, "Ga 4p": 0.26}}, "ground_state": {"method": "r²SCAN", "program": "our DFT code", "energy_above_hull_meV_per_atom": 98, "magnetic_order": "none"}, "notes_on_the_results": {"notes": ["Within 1.5 eV of the Fermi level the density of states, per eV and atom and averaged over about 0.1 eV, is highest (1.27) at +1.00 eV. Within 1.5 eV of the Fermi level it is lowest (0.47) at −0.80 eV."]}, "run_times": {"this_property": ["Our DFT code, r²SCAN single point with density of states (20 atoms, 160 k-points, 784-point k-mesh for the density of states): 3.5 min on 16 vCPUs (Intel Xeon)."]}}